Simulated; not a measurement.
{"formula": "Zr4C3N", "space_group": "R-3m", "property": "electric field gradients and quadrupole couplings", "method": {"name": "r²SCAN", "program": "dft", "known_error": "In our tests on 74 crystals, 83 quadrupole couplings of various elements lay typically 10% from the measured ones, and within 25% four times in five, though small ones can be far off."}, "notes": ["The gradients are for atoms at rest. Vzz is the tensor's principal value of largest size. A coupling is the size of eQVzz/h, for the isotope's tabulated quadrupole moment Q (Stone, IAEA, INDC(NDS)-0833, 2021). A site's number counts its element's sites in the structure's order."], "caution": "Some of these results are doubtful; see the notes after them.", "structure": {"cell": {"a": 3.314, "c": 32.417}, "sites": [["Zr", "6c", 0, 0, 0.1241], ["Zr", "6c", 0, 0, 0.3745], ["C", "3a", 0, 0, 0], ["C", "6c", 0, 0, 0.2481], ["N", "3b", 0, 0, 0.5]], "relaxed_in": "r²SCAN", "starting_structure": "a calculated one from the Materials Project"}, "values": {"sites": {"Zr1": {"Vzz_1e21_V_per_m2": 1.24, "asymmetry": 0.0, "isotope": "91Zr", "quadrupole_coupling_size_MHz": 5.29, "highest_NQR_line_MHz": 1.59}, "Zr2": {"Vzz_1e21_V_per_m2": 0.17, "asymmetry": 0.0, "isotope": "91Zr", "quadrupole_coupling_size_MHz": 0.724, "highest_NQR_line_MHz": 0.217}, "C1": {"Vzz_1e21_V_per_m2": 0.48, "asymmetry": 0.0}, "C2": {"Vzz_1e21_V_per_m2": 0.26, "asymmetry": 0.0}, "N": {"Vzz_1e21_V_per_m2": -0.9, "asymmetry": 0.0, "Vzz_axis": "along c", "isotope": "14N", "quadrupole_coupling_size_MHz": 0.443, "highest_NQR_line_MHz": 0.332}}}, "ground_state": {"method": "r²SCAN", "program": "dft", "energy_above_hull_meV_per_atom": 7, "magnetic_order": "none"}, "notes_on_the_results": {"notes": ["By Löwdin's projections, N's p orbital along the axis of Vzz holds 1.44 electrons, and the two across it 1.42 each on average. These counts move charge from anions to cations, so they compare only between sites with like neighbours, and to about 0.03 electron. In our tests an imbalance of under 0.2 electron followed the gradient poorly.", "At Zr1, Zr2, C1 and C2, a coarser mesh of k-points may change the gradient by up to a quarter, or by 0.04 × 10²¹ V/m² where it is small.", "The remaining notes are on the crystal's structure and ground state.", "The crystal lies 7 meV per atom above another structure of this formula, one from our own calculations in space group Pm-3m."]}, "run_times": {"this_property": ["r²SCAN single point with electric field gradients (8 atoms, 4,563 k-points): 11 s on 16 vCPUs (AMD EPYC).", "r²SCAN single point with electric field gradients (8 atoms, 2,000 k-points): 15 s on 4 vCPUs (AMD EPYC).", "r²SCAN single point (8 atoms, 1,024 k-points): 13 s on 4 vCPUs (AMD EPYC).", "Together these used 4.8 vCPU-minutes."]}}